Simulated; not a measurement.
{"material": "A free film of tetragonal (P4₂/nmc) Hf0.5Zr0.5O2 with (101) faces, 5 layers of cations thick, at its crystal's own lattice, with 3 × (HCl taken up) on each face of the cell", "series": ["A free film of tetragonal (P4₂/nmc) Hf0.5Zr0.5O2 with (101) faces, 5 layers of cations thick, at its crystal's own lattice, with both faces ended alike. What changes is the ending.", "A free film of a compound in the phase tetragonal (P4₂/nmc) with (101) faces, 5 layers of cations thick, at its crystal's own lattice, with 3 × (HCl taken up) on each face of the cell. What changes is the compound.", "A free film of Hf0.5Zr0.5O2 with faces that come from the fluorite cube's {111}, 5 layers of cations thick, at its crystal's own lattice, with 3 × (HCl taken up) on each face of the cell. What changes is the phase and its face.", "A free film of tetragonal (P4₂/nmc) Hf0.5Zr0.5O2 with (101) faces, 5 layers of cations thick, at its crystal's own lattice, with n × (HCl taken up) on each face of the cell. What changes is the number n."], "method": "Plane-wave PAW DFT in VASP 6.6.1, with static nuclei and a 600 eV cutoff, on a neutral periodic film of Hf10Zr10O40Cl6H6 with 14 Å of vacuum and a dipole correction. It was cut from the crystal's r²SCAN+rVV10 structure (indexed on a cell of 3.580, 3.580 and 5.181 Å at 90.0°, 90.0° and 90.0°), with a face of 7.159 × 7.243 Å at 60.4°. Hf and Zr fill alternate planes, which cross the film. Energies are on a 1×2 k-mesh that is shifted off Γ. Levels are on a 2×2 one with Γ, which can miss a band's edge, and so are HSE06's energies, as differences from r²SCAN+rVV10's. One-shot HSE06 is HSE06's energy and levels on r²SCAN+rVV10's orbitals, without self-consistency. There is no vibrational energy, substrate or electrode. The learned potential PET-MAD, with an electrostatic term of ours, relaxed 1221 arrangements of a face on 1 cut of the crystal, with the inside held, and then 80 whole films. It also relaxed 20 starts made from the forms that like films take at another thickness or strain, in a smaller cell or in a like compound, or from its own with Hf and Zr exchanged. This film comes from such a start. With steps from PET-MAD, r²SCAN+rVV10 relaxed 6 structures, and this is the lowest that keeps the phase. The others ended +0.16, -0.20, -0.20, +0.27 and +0.31 eV from it. No larger cell was searched, and no other phase unless this film or a like one fell into it. Every atom was free, with no symmetry. The other functionals' values are single points on that structure and on its crystal's. By our own marks, a film keeps its phase if at most a twentieth of its middle layers' bonds break, as few are new, and as vectors they lie within 0.3 Å of the crystal's on average, and keep 40% of the differences between their lengths. A bond that moves by over 1.2 Å counts as broken.", "known_errors": ["We have no measured energy for this sort of ending.", "The crystals' ionisation energies in HSE06, one-shot or self-consistent, against 9 from photoemission on oxides and GaN: 7% off on average (our mark is 10%), and 3 are too large in size; the changes between them are 71% off (mark 50%), and 24 of 27 go the right way. This missed our marks.", "A search with twice the effort, from another seed, found a lower form, by over 0.02 J/m², in 3 of 34 films with an ending or moved ions that keep their phase. The largest gain was 0.09 J/m², or 8% of their mean surface energy.", "The records give the forms so found, but a film with no such start may have missed as much.", "With hydrogen on the faces, the levels depend on which of several nearly tied arrangements is lowest. In 33 of our first 94 watered films with several forms, those within 0.1 eV of each other differed by over 0.5 eV in the vacuum's step, and by up to 1.9 eV, or 30% of an ionisation energy.", "In PBEsol, Quantum ESPRESSO's energies for each area differ from VASP's by 1.1% on average, in 82 of our bare films.", "On average over the 306 of our bare Hf0.5Zr0.5O2 films that had both, one-shot HSE06 differs from self-consistent HSE06 by 0.2% in the energy for each area, +0.05 eV (+0.6%) in the ionisation energy and +0.13 eV (+2.4%) in the gap."], "doubts": ["Some of these results are doubtful; see the notes after them."], "thickness_at_the_crystal's_density_nm": 1.47, "r²SCAN+rVV10_phase": "Of the 64 bonds that its middle has as cut, it has broken 0, and it has made 0 new. As vectors they lie 0.11 Å from the crystal's, and have 116% of the differences between their lengths. The coordination there is 6.3. So it keeps its phase. It is only metastable, as another film that was found lies 0.20 eV a cell (10 meV per cation) lower in r²SCAN+rVV10, at the same lattice. Of the 64 bonds that that one's middle has as cut, it has broken 8, and it has made 0 new. As vectors they lie 0.37 Å from the crystal's, and have 154% of the differences between their lengths. The coordination there is 6.0. So it has left its phase, as it was cut. Of the compound's crystals that we calculated, each turned and strained to fit, the nearest to its middle is tetragonal (P4₂/nmc), with the atoms a root-mean-square 0.27 Å off, and the next is non-polar orthorhombic (Pbcn), at 0.27 Å. That is no close fit.", "energies": {"about": "The film's energy over that of its crystal and the gases, for the area of its two faces, so it's their mean. The cell takes up 6 HCl, as free molecules at 0 K.", "surface_energy_J_per_m2": {"r²SCAN+rVV10": -0.123, "r²SCAN": -0.177, "PBEsol": -0.192, "LDA": -0.306, "one-shot HSE06": -0.147}, "the_compound's_usual_phase": "monoclinic (P2₁/c)", "the_film's_energy_over_that_phase's_crystal_and_the_gases_meV_per_cation": {"r²SCAN+rVV10": 60.3, "r²SCAN": 64.4, "PBEsol": 52.7, "LDA": -1.5, "one-shot HSE06": 84.5}, "its_own_crystal's_part_of_that_meV_per_cation": {"r²SCAN+rVV10": 94.9, "r²SCAN": 114.1, "PBEsol": 106.6, "LDA": 84.7, "one-shot HSE06": 125.9}, "coverage": "6.65 × (HCl taken up) per nm²", "energy_of_the_change_from_the_bare_film_eV": {"for": "each (HCl taken up)", "r²SCAN+rVV10": -1.529, "r²SCAN": -1.363, "PBEsol": -1.321, "LDA": -1.642, "one-shot HSE06": -1.245, "methods_agree_on_the_sign": "yes"}}, "r²SCAN+rVV10_stress": {"about": "The film's stress beyond its crystal's, as the mean of its two faces. It's positive where a face would shrink, and x is along the cell's first axis.", "surface_stress_N_per_m": {"xx": -1.44, "yy": 1.2, "xy": -0.27}}, "levels_eV": {"the_top's_vacuum_over_the_bottom's": {"r²SCAN+rVV10": -0.06, "r²SCAN": -0.06, "PBEsol": -0.05, "LDA": -0.05}, "about_the_edges": "Against the vacuum beside each face. The film's own edges are its last filled and first empty levels, wherever in the film they lie. The crystal's edges are those of the bulk, placed by the mean potential at the middle layers' cations, so they leave out surface states and confinement.", "the_film's_own_edges": {"r²SCAN+rVV10": {"top": {"ionisation_energy": 7.53, "electron_affinity": 3.5}, "bottom": {"ionisation_energy": 7.59, "electron_affinity": 3.56}, "gap": 4.03}, "one-shot HSE06": {"top": {"ionisation_energy": 8.16, "electron_affinity": 2.99}, "bottom": {"ionisation_energy": 8.22, "electron_affinity": 3.05}, "gap": 5.17}}, "the_crystal's_edges": {"r²SCAN+rVV10": {"top": {"ionisation_energy": 8.41, "electron_affinity": 3.58}, "bottom": {"ionisation_energy": 8.47, "electron_affinity": 3.64}, "gap": 4.82}, "one-shot HSE06": {"top": {"ionisation_energy": 9.11, "electron_affinity": 3.08}, "bottom": {"ionisation_energy": 9.17, "electron_affinity": 3.14}, "gap": 6.03}}, "change_in_the_crystal's_ionisation_energy_from_the_bare_film_as_the_faces'_mean": {"r²SCAN+rVV10": 0.8, "one-shot HSE06": 0.8, "methods_agree_on_the_sign": "yes"}}, "r²SCAN+rVV10_structure": {"about": "Coordinations are Hoppe's effective ones, with their weighted bond lengths. An anion's charge is Bader's, with its hydrogens'. A face's anions are those down to 1.2 Å under its outer layer of cations.", "space_group_within_0.05_A": "P1", "its_cut_leaves_two_like_faces": true, "the_crystal": {"coordination": 6.7, "bond_A": 2.15, "bader_charge_e": 2.68, "anions": ["8 O on 4 cations at 2.22 Å, -1.34 e"]}, "layers_of_cations_from_the_top": {"coordination": [5.9, 6.2, 6.3, 6.2, 5.9], "bond_A": [2.165, 2.134, 2.136, 2.13, 2.164], "bader_charge_e": [2.63, 2.68, 2.68, 2.67, 2.63]}, "spacings_between_them_A": [3.032, 2.987, 2.999, 3.062], "their_changes_from_the_crystal's_percent": [3.0, 1.4, 1.8, 4.0], "each_face's_anions_and_any_foreign_ones_inside": {"top": ["2 Cl on 1 cation at 2.48 Å, -0.66 e", "1 Cl on 2 cations at 2.63 Å, -0.68 e", "1 O on 2 cations at 2.00 Å, -1.31 e", "2 O on 3 cations at 2.07 Å, -1.29 e", "3 O on 4 cations at 2.25 Å, -1.34 e", "1 OH on 3 cations at 2.26 Å, -0.68 e", "1 OH2 on 1 cation at 2.31 Å, +0.00 e"], "bottom": ["2 Cl on 1 cation at 2.49 Å, -0.66 e", "1 Cl on 2 cations at 2.67 Å, -0.68 e", "5 O on 3 cations at 2.11 Å, -1.31 e", "1 O on 4 cations at 2.22 Å, -1.32 e", "1 OH on 3 cations at 2.28 Å, -0.69 e", "1 OH2 on 1 cation at 2.28 Å, +0.00 e"]}, "cell_A": [[7.159, 0.0, 0.0], [3.58, 6.297, 0.0], [0.0, 0.0, 31.5]], "fractional_positions": {"Cl": "0.7909 0.3519 0.7777; 0.3030 0.3922 0.7691; 0.8263 0.7440 0.7473; 0.5247 0.9207 0.2552; 0.6350 0.2759 0.2284; 0.0853 0.2797 0.2223", "H": "0.1093 0.0904 0.7726; 0.3228 0.0930 0.7720; 0.4079 0.6486 0.7509; 0.0001 0.9830 0.2504; 0.3379 0.5501 0.2287; 0.1222 0.5503 0.2271", "O": "0.2595 0.0058 0.7632; 0.4255 0.6447 0.7203; 0.9585 0.0931 0.7035; 0.4544 0.1008 0.6961; 0.0661 0.3602 0.6779; 0.6082 0.3226 0.6696; 0.1163 0.7340 0.6639; 0.6418 0.7207 0.6632; 0.2531 0.9785 0.6266; 0.7627 0.9679 0.6210; 0.3054 0.3945 0.6164; 0.8041 0.4053 0.6074; 0.4317 0.6343 0.5790; 0.9439 0.6299 0.5763; 0.9781 0.0507 0.5669; 0.4660 0.0502 0.5667; 0.6083 0.2893 0.5295; 0.1026 0.2864 0.5284; 0.1456 0.7189 0.5191; 0.6443 0.7135 0.5187; 0.7791 0.9486 0.4834; 0.2762 0.9486 0.4812; 0.3188 0.3682 0.4740; 0.8122 0.3683 0.4706; 0.9630 0.6100 0.4355; 0.4314 0.6070 0.4339; 0.4898 0.0314 0.4252; 0.9839 0.0277 0.4210; 0.1245 0.2619 0.3915; 0.6103 0.2652 0.3852; 0.6620 0.6788 0.3815; 0.1568 0.6762 0.3730; 0.3121 0.9348 0.3379; 0.7652 0.9208 0.3370; 0.8445 0.3251 0.3314; 0.3362 0.3159 0.3187; 0.4731 0.5595 0.3021; 0.9590 0.5585 0.2966; 0.0043 0.9896 0.2812; 0.1867 0.6341 0.2375", "Hf": "0.7791 0.4390 0.7017; 0.2982 0.4337 0.6906; 0.6309 0.7511 0.5981; 0.1207 0.7625 0.5977; 0.9647 0.0769 0.5024; 0.4653 0.0711 0.5020; 0.3019 0.3977 0.4098; 0.8104 0.3744 0.4064; 0.6535 0.6894 0.3178; 0.1533 0.6780 0.3092", "Zr": "0.2793 0.9538 0.6907; 0.7747 0.9692 0.6844; 0.6189 0.2740 0.5935; 0.1224 0.2653 0.5931; 0.9621 0.5865 0.5001; 0.4590 0.5841 0.4985; 0.8000 0.8961 0.4031; 0.3031 0.9070 0.4029; 0.6501 0.2164 0.3066; 0.1359 0.2133 0.2997"}}, "notes_on_the_results": {"doubts": ["The bare film that its change counts from is only metastable, 0.03 J/m² over one that has left the phase, in r²SCAN+rVV10.", "No barrier towards the lower film was calculated, so this one may only rest on a shoulder on the way there."]}, "run_times": ["a crystal's r²SCAN+rVV10 relaxation in VASP, with steps from PET-MAD, 5 runs (12 to 24 atoms): 246 to 776 s each on 16 vCPUs (AMD EPYC, Intel Xeon).", "a search of the faces with the learned potential PET-MAD, 5 runs (60 to 72 atoms): 301 to 1,335 s each on 16 vCPUs (AMD EPYC, Intel Xeon).", "a film's r²SCAN+rVV10 relaxation in VASP, with steps from PET-MAD, 16 runs (60 to 72 atoms): 679 to 2,269 s each on 16 vCPUs (AMD EPYC, Intel Xeon).", "relaxations with the learned potential PET-MAD, 5 runs (60 to 72 atoms): 67 to 229 s each on 8 vCPUs (AMD EPYC, Intel Xeon).", "a film's single points in VASP, in r²SCAN+rVV10, r²SCAN, PBEsol and the LDA, with Bader's charges by critic2, 2 runs (60 to 72 atoms): 989 to 1,832 s each on 16 vCPUs (AMD EPYC).", "a film's one-shot HSE06 single point in VASP, after one in r²SCAN+rVV10 (72 atoms): 1,158 s on 32 vCPUs (Intel Xeon).", "a crystal's single points in VASP, in r²SCAN+rVV10, r²SCAN, PBEsol and the LDA, with Bader's charges by critic2 (12 atoms): 261 s on 8 vCPUs (AMD EPYC).", "a crystal's one-shot HSE06 single point in VASP, after one in r²SCAN+rVV10, 3 runs (12 atoms): 203 to 313 s each on 8 vCPUs (AMD EPYC).", "a crystal's single points in VASP, in r²SCAN+rVV10, r²SCAN, PBEsol and the LDA, with Bader's charges by critic2, 2 runs (12 atoms): 192 to 322 s each on 16 vCPUs (AMD EPYC).", "a film's one-shot HSE06 single point in VASP, after one in r²SCAN+rVV10 (60 atoms): 1,426 s on 16 vCPUs (AMD EPYC).", "a molecule's r²SCAN+rVV10 relaxation in VASP, and its single points in the other functionals (2 atoms): 239 s on 16 vCPUs (AMD EPYC)."]}